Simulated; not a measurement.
{"formula": "CaRh2GaSi", "space_group": "P4/nmm", "property": "relaxed structure and formation energy", "method": {"name": "r²SCAN", "program": "dft", "known_error": "On alloys and other crystals with few anions or none in our tests, it missed measured formation enthalpies by 0.05 eV per atom and volumes by 1.5% on average. Its competing phases and elements may have used any of our builds. Put on one zero, their energies agreed within 0.13 meV per atom in nine of ten, but about one magnetic run in fifty ended in another state."}, "notes": ["A learned potential took the relaxation's first steps, and DFT finished it. No distortion of lower symmetry was looked for, except any that an order of spins or orbitals brings, so the crystal may be unstable against one.", "The hull is built from a list of measured and predicted phases of these elements, in the same method. Most of those were relaxed by a learned potential and then loosely by DFT, which in a few left the potential's cell as it was.", "In our tests the cohesive energies of 22 transition metals missed by 0.4 eV per atom on average, and a compound carries its elements' errors in proportion.", "The states at the Fermi level are averaged over about 0.1 eV.", "A label such as Rh1 counts that element's sites, in the structure's order.", "The formation energy is relative to fcc Ca, fcc Rh, α-Ga and diamond Si."], "values": {"formation_energy_eV_per_atom": -0.932, "energy_above_hull_meV_per_atom": 0, "cohesive_energy_eV_per_atom": 5.03, "band_gap_eV": 0.0, "states_at_fermi_level_per_eV_per_atom": 0.34, "unenhanced_sommerfeld_coefficient_mJ_per_K2_per_mol_of_atoms": 0.79, "density_g_per_cm3": 6.67, "volume_Å3_per_atom": 17.11, "magnetic_order": "none", "dimensions_of_bonding": 3, "is_polar": false, "nearest_neighbours_Å": {"Rh–Si": 2.36, "Rh–Ga": 2.52, "Ca–Rh": 3.12}, "neighbours": {"Ca": "8 Rh (4 at 3.12 and 4 at 3.23 Å), 4 Si at 3.19 Å and 4 Ga at 3.26 Å [1 more Si at 3.68 Å]", "Rh1": "4 Si at 2.39 Å, 4 Rh at 2.92 Å and 4 Ca at 3.23 Å", "Rh2": "1 Si at 2.36 Å, 4 Ga at 2.52 Å and 4 Ca at 3.12 Å", "Ga": "4 Rh at 2.52 Å, 4 Ga at 2.92 Å and 4 Ca at 3.26 Å [distorted cuboctahedron]", "Si": "5 Rh (1 at 2.36 and 4 at 2.39 Å) and 4 Ca at 3.19 Å [1 more Ca at 3.68 Å]"}, "shortest_distances_of_other_pairs_Å": {"Si–Si": 3.79}, "lowest_mixture_of_other_formulas": [{"formula": "CaRh2Ga2", "space_group": "I4/mmm", "share_of_atoms": 0.5, "formation_energy_eV_per_atom": -0.777, "structure_is_from": "OQMD"}, {"formula": "CaRh2Si2", "space_group": "I4/mmm", "share_of_atoms": 0.5, "formation_energy_eV_per_atom": -1.046, "structure_is_from": "the Materials Project"}], "energy_above_that_mixture_meV_per_atom": -21}, "structure": {"origin_choice": 2, "cell": {"a": 4.135, "c": 10.005}, "sites": [["Ca", "2c", 0.25, 0.25, 0.2479], ["Rh", "2a", 0.75, 0.25, 0], ["Rh", "2c", 0.25, 0.25, 0.6442], ["Ga", "2b", 0.75, 0.25, 0.5], ["Si", "2c", 0.25, 0.25, 0.8799]], "relaxed_in": "r²SCAN", "before_relaxation": {"source": "a calculated one from the Open Quantum Materials Database", "space_group": "P4/nmm", "origin_choice": 2, "cell": {"a": 4.162, "c": 10.116}, "sites": [["Ca", "2c", 0.25, 0.25, 0.2468], ["Rh", "2a", 0.75, 0.25, 0], ["Rh", "2c", 0.25, 0.25, 0.6455], ["Ga", "2b", 0.75, 0.25, 0.5], ["Si", "2c", 0.25, 0.25, 0.8797]]}}, "notes_on_the_results": {"notes": ["Another structure of this formula, one from OQMD in space group I4mm, lies 5 meV per atom above the crystal, which counts as a tie, and has nearly the same volume.", "No lower state came from starting with parallel spins."]}, "run_times": {"relaxation_and_ground_state": ["The learned potential PET-MAD, first guess at the structure, which DFT may not use (10 atoms): 13 s on 4 vCPUs (AMD EPYC).", "r²SCAN single point, 5 runs (10 atoms): from 8 s (196 k-points, light settings) to 15 s (576 k-points) on 4 vCPUs (AMD EPYC), summing to 57 s.", "r²SCAN relaxation (10 atoms, 256 k-points, 4 steps): 10 s on 16 vCPUs (AMD EPYC).", "r²SCAN single point with band energies (10 atoms, 256 k-points, bands at 144 k-points): 8 s on 16 vCPUs (AMD EPYC).", "Together these used 9.5 vCPU-minutes."]}}